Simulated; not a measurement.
{"formula": "Mg2FeO3", "space_group": "P-1", "property": "altermagnetism and spin splitting", "method": {"name": "r²SCAN+U (U = 2.5 eV on Fe)", "program": "dft", "known_error": "Its classing of a given order agreed with a second analysis for all 137 antiferromagnets in our tests, so it is as sure as the calculated order and structure."}, "notes": ["The remaining notes are on the crystal's structure and ground state.", "The crystal's structure is within 0.1 Å of space group C2/m.", "In our tests on oxides, the gap in r²SCAN with a U missed measured ones by 0.5 eV on average, and was about as often too wide as too narrow.", "r²SCAN+U can choose the wrong magnetic order, or give one to a crystal that really has none.", "With a U, an order of the d orbitals can distort a crystal far more than it really does."], "caution": "The crystal's structure or ground state is in some doubt; see the notes after the results.", "values": {"is_altermagnet": false, "largest_spin_moment_within_a_sphere_μB": 3.45}, "structure": {"cell": {"a": 2.999, "b": 4.249, "c": 5.18, "alpha": 113.65, "beta": 105.72, "gamma": 90.46}, "sites": [["Mg", "2i", 0.3363, 0.3319, 0.667], ["Fe", "1a", 0, 0, 0], ["O", "1c", 0, 0.5, 0], ["O", "2i", 0.3177, 0.8247, 0.6531]], "relaxed_in": "r²SCAN+U (U = 2.5 eV on Fe)", "starting_structure": "a calculated one from the Open Quantum Materials Database"}, "ground_state": {"method": "r²SCAN+U", "program": "dft", "energy_above_hull_meV_per_atom": 16, "magnetic_order": "antiferromagnetic"}, "notes_on_the_results": {"notes": ["In the calculated order, spins are parallel out to 3.00 Å, and opposed in all of the Fe–Fe pairs at 4.25 Å and in all at 5.18 Å. The real crystal's pattern can be another.", "It isn't an altermagnet, since a translation takes one spin's atoms to the other's, which makes the two spins' bands the same at every k-point. None of the orders that were searched is one.", "The remaining notes are on the crystal's structure and ground state.", "The crystal's relaxation began in space group Immm with 6 atoms in the primitive cell, and didn't keep that symmetry.", "The lowest calculated mixture of competing phases rests on the fitted energy of Fe, with which that metal's compounds are usually off by 0.1 eV for each of its atoms, and seldom by over 0.3. Alloys and other metal-rich compounds of Fe are left out in r²SCAN+U, and one of them might lower the mixture."]}}